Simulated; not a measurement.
{"series": "dissociative adsorption, as the site's atoms change (reaction: SiH₄(g) → SiH₃* + H*; crystal: Si₀.₇₅Ge₀.₂₅; face: (001)-2×1; cover of the other sites: none; site: the two atoms of one dimer; strain: that of growth on Si)", "what_changes": "the site's atoms", "about": "These values are gathered from the members' own records, and the series may have further members that aren't given here. A pair of members is compared in the methods that have both. The methods disagree on it if two put it in opposite orders, each by more than any stated margin, and it's otherwise too close to tell if one is within that margin. Signs are counted likewise. A percentage is null where the mean size is within the margin. Agreement between methods doesn't show that they're right.", "quantities": [{"quantity": "the barrier from the lowest earlier minimum on the surface to the saddle, in eV", "methods_and_checks": ["Plane-wave PAW DFT on slabs in the DFT code, with no zero-point terms. A learned potential proposed the structures, r²SCAN+rVV10 converged them, and any other method is a single point on those. This sort of step missed our check against measurements. Against 3 measured activation energies of hydrides' and HCl's sticking on Si(001) and Ge(001), with zero-point terms added and the lowest of our mechanisms for each, r²SCAN+rVV10 was off by 0.33 eV on average (98% of their mean size), and too low in each. On the same structures the error was 0.26 eV (77%) in HSE06-D3(BJ), 0.21 eV (62%) in rev-vdW-DF2, 0.19 eV (57%) in RPBE. An apparent activation energy of sticking is only a rough measure of the saddle's energy from the gas. RPBE has no dispersion term, so can put a state that dispersion binds, as it does a large adsorbed molecule, far too high. The methods' agreement is therefore also counted without it."], "members": [{"member": "at the two atoms of one dimer (bare Ge and bare Ge)", "r²SCAN+rVV10": 0.59, "HSE06-D3(BJ)": 0.7, "rev-vdW-DF2": 0.72, "RPBE": 0.57}, {"member": "at the two atoms of one dimer (bare Si and bare Ge)", "r²SCAN+rVV10": 0.4, "HSE06-D3(BJ)": 0.48, "rev-vdW-DF2": 0.48, "RPBE": 0.32}, {"member": "at the two atoms of one dimer (bare Si and bare Si)", "r²SCAN+rVV10": 0.34, "HSE06-D3(BJ)": 0.37, "rev-vdW-DF2": 0.41, "RPBE": 0.38}], "agreement": {"margin": 0.03, "all methods but RPBE": {"on_each_member's_sign": {"agree": 3, "disagree": 0}, "on_each_pair's_order": {"agree": 3, "disagree": 0}}, "all methods": {"on_each_member's_sign": {"agree": 3, "disagree": 0}, "on_each_pair's_order": {"agree": 2, "disagree": 1}}, "HSE06-D3(BJ) against r²SCAN+rVV10": {"on_each_member's_sign": {"agree": 3, "disagree": 0}, "on_each_pair's_order": {"agree": 3, "disagree": 0}, "mean_difference": 0.0733, "mean_absolute_difference_as_percent_of_the_mean_size": 16.5, "mean_absolute_difference_in_changes_between_members_as_percent_of_their_mean_size": 32.0}, "rev-vdW-DF2 against r²SCAN+rVV10": {"on_each_member's_sign": {"agree": 3, "disagree": 0}, "on_each_pair's_order": {"agree": 3, "disagree": 0}, "mean_difference": 0.0933, "mean_absolute_difference_as_percent_of_the_mean_size": 21.1, "mean_absolute_difference_in_changes_between_members_as_percent_of_their_mean_size": 24.0}, "RPBE against r²SCAN+rVV10": {"on_each_member's_sign": {"agree": 3, "disagree": 0}, "on_each_pair's_order": {"agree": 2, "disagree": 1}, "mean_difference": -0.02, "mean_absolute_difference_as_percent_of_the_mean_size": 10.5, "mean_absolute_difference_in_changes_between_members_as_percent_of_their_mean_size": 48.0}}}, {"quantity": "the largest rise on the whole way from the reactants to the products, any desorption included, in eV", "methods_and_checks": ["Plane-wave PAW DFT on slabs in the DFT code, with no zero-point terms. A learned potential proposed the structures, r²SCAN+rVV10 converged them, and any other method is a single point on those. This sort of step missed our check against measurements. Against 3 measured activation energies of hydrides' and HCl's sticking on Si(001) and Ge(001), with zero-point terms added and the lowest of our mechanisms for each, r²SCAN+rVV10 was off by 0.33 eV on average (98% of their mean size), and too low in each. On the same structures the error was 0.26 eV (77%) in HSE06-D3(BJ), 0.21 eV (62%) in rev-vdW-DF2, 0.19 eV (57%) in RPBE. An apparent activation energy of sticking is only a rough measure of the saddle's energy from the gas. RPBE has no dispersion term, so can put a state that dispersion binds, as it does a large adsorbed molecule, far too high. The methods' agreement is therefore also counted without it."], "members": [{"member": "at the two atoms of one dimer (bare Ge and bare Ge)", "r²SCAN+rVV10": 0.59, "HSE06-D3(BJ)": 0.7, "rev-vdW-DF2": 0.72, "RPBE": 0.76}, {"member": "at the two atoms of one dimer (bare Si and bare Ge)", "r²SCAN+rVV10": 0.4, "HSE06-D3(BJ)": 0.48, "rev-vdW-DF2": 0.48, "RPBE": 0.5}, {"member": "at the two atoms of one dimer (bare Si and bare Si)", "r²SCAN+rVV10": 0.34, "HSE06-D3(BJ)": 0.37, "rev-vdW-DF2": 0.41, "RPBE": 0.38}], "agreement": {"margin": 0.03, "all methods but RPBE": {"on_each_member's_sign": {"agree": 3, "disagree": 0}, "on_each_pair's_order": {"agree": 3, "disagree": 0}}, "all methods": {"on_each_member's_sign": {"agree": 3, "disagree": 0}, "on_each_pair's_order": {"agree": 3, "disagree": 0}}, "HSE06-D3(BJ) against r²SCAN+rVV10": {"on_each_member's_sign": {"agree": 3, "disagree": 0}, "on_each_pair's_order": {"agree": 3, "disagree": 0}, "mean_difference": 0.0733, "mean_absolute_difference_as_percent_of_the_mean_size": 16.5, "mean_absolute_difference_in_changes_between_members_as_percent_of_their_mean_size": 32.0}, "rev-vdW-DF2 against r²SCAN+rVV10": {"on_each_member's_sign": {"agree": 3, "disagree": 0}, "on_each_pair's_order": {"agree": 3, "disagree": 0}, "mean_difference": 0.0933, "mean_absolute_difference_as_percent_of_the_mean_size": 21.1, "mean_absolute_difference_in_changes_between_members_as_percent_of_their_mean_size": 24.0}, "RPBE against r²SCAN+rVV10": {"on_each_member's_sign": {"agree": 3, "disagree": 0}, "on_each_pair's_order": {"agree": 3, "disagree": 0}, "mean_difference": 0.103, "mean_absolute_difference_as_percent_of_the_mean_size": 23.3, "mean_absolute_difference_in_changes_between_members_as_percent_of_their_mean_size": 52.0}}}, {"quantity": "the saddle's energy from the gas, in eV", "methods_and_checks": ["Plane-wave PAW DFT on slabs in the DFT code, with no zero-point terms. A learned potential proposed the structures, r²SCAN+rVV10 converged them, and any other method is a single point on those. This sort of step missed our check against measurements. Against 3 measured activation energies of hydrides' and HCl's sticking on Si(001) and Ge(001), with zero-point terms added and the lowest of our mechanisms for each, r²SCAN+rVV10 was off by 0.33 eV on average (98% of their mean size), and too low in each. On the same structures the error was 0.26 eV (77%) in HSE06-D3(BJ), 0.21 eV (62%) in rev-vdW-DF2, 0.19 eV (57%) in RPBE. An apparent activation energy of sticking is only a rough measure of the saddle's energy from the gas. RPBE has no dispersion term, so can put a state that dispersion binds, as it does a large adsorbed molecule, far too high. The methods' agreement is therefore also counted without it."], "members": [{"member": "at the two atoms of one dimer (bare Ge and bare Ge)", "r²SCAN+rVV10": 0.2, "HSE06-D3(BJ)": 0.19, "rev-vdW-DF2": 0.39, "RPBE": 0.76}, {"member": "at the two atoms of one dimer (bare Si and bare Ge)", "r²SCAN+rVV10": -0.05, "HSE06-D3(BJ)": -0.09, "rev-vdW-DF2": 0.1, "RPBE": 0.5}, {"member": "at the two atoms of one dimer (bare Si and bare Si)", "r²SCAN+rVV10": -0.12, "HSE06-D3(BJ)": -0.18, "rev-vdW-DF2": 0.02, "RPBE": 0.37}], "agreement": {"margin": 0.03, "all methods but RPBE": {"on_each_member's_sign": {"agree": 1, "disagree": 1, "too_close_to_tell": 1}, "on_each_pair's_order": {"agree": 3, "disagree": 0}}, "all methods": {"on_each_member's_sign": {"agree": 1, "disagree": 2}, "on_each_pair's_order": {"agree": 3, "disagree": 0}}, "HSE06-D3(BJ) against r²SCAN+rVV10": {"on_each_member's_sign": {"agree": 3, "disagree": 0}, "on_each_pair's_order": {"agree": 3, "disagree": 0}, "mean_difference": -0.0367, "mean_absolute_difference_as_percent_of_the_mean_size": 29.7, "mean_absolute_difference_in_changes_between_members_as_percent_of_their_mean_size": 15.6}, "rev-vdW-DF2 against r²SCAN+rVV10": {"on_each_member's_sign": {"agree": 1, "disagree": 1, "too_close_to_tell": 1}, "on_each_pair's_order": {"agree": 3, "disagree": 0}, "mean_difference": 0.16, "mean_absolute_difference_as_percent_of_the_mean_size": 129.7, "mean_absolute_difference_in_changes_between_members_as_percent_of_their_mean_size": 15.6}, "RPBE against r²SCAN+rVV10": {"on_each_member's_sign": {"agree": 1, "disagree": 2}, "on_each_pair's_order": {"agree": 3, "disagree": 0}, "mean_difference": 0.533, "mean_absolute_difference_as_percent_of_the_mean_size": 432.4, "mean_absolute_difference_in_changes_between_members_as_percent_of_their_mean_size": 21.9}}}, {"quantity": "the adsorption energy, in eV", "methods_and_checks": ["Plane-wave PAW DFT on slabs in the DFT code, with no zero-point terms. A learned potential proposed the structures, r²SCAN+rVV10 converged them, and any other method is a single point on those. This sort of step missed our check against measurements. Against 3 measured activation energies of hydrides' and HCl's sticking on Si(001) and Ge(001), with zero-point terms added and the lowest of our mechanisms for each, r²SCAN+rVV10 was off by 0.33 eV on average (98% of their mean size), and too low in each. On the same structures the error was 0.26 eV (77%) in HSE06-D3(BJ), 0.21 eV (62%) in rev-vdW-DF2, 0.19 eV (57%) in RPBE. An apparent activation energy of sticking is only a rough measure of the saddle's energy from the gas. RPBE has no dispersion term, so can put a state that dispersion binds, as it does a large adsorbed molecule, far too high. The methods' agreement is therefore also counted without it."], "members": [{"member": "at the two atoms of one dimer (bare Ge and bare Ge)", "r²SCAN+rVV10": -0.39, "HSE06-D3(BJ)": -0.51, "rev-vdW-DF2": -0.33, "RPBE": 0.19}, {"member": "at the two atoms of one dimer (bare Si and bare Ge)", "r²SCAN+rVV10": -0.45, "HSE06-D3(BJ)": -0.57, "rev-vdW-DF2": -0.38, "RPBE": 0.17}, {"member": "at the two atoms of one dimer (bare Si and bare Si)", "r²SCAN+rVV10": -0.47, "HSE06-D3(BJ)": -0.55, "rev-vdW-DF2": -0.39, "RPBE": -0.01}], "agreement": {"margin": 0.03, "all methods but RPBE": {"on_each_member's_sign": {"agree": 3, "disagree": 0}, "on_each_pair's_order": {"agree": 2, "disagree": 0, "too_close_to_tell": 1}}, "all methods": {"on_each_member's_sign": {"agree": 0, "disagree": 2, "too_close_to_tell": 1}, "on_each_pair's_order": {"agree": 1, "disagree": 0, "too_close_to_tell": 2}}, "HSE06-D3(BJ) against r²SCAN+rVV10": {"on_each_member's_sign": {"agree": 3, "disagree": 0}, "on_each_pair's_order": {"agree": 2, "disagree": 0, "too_close_to_tell": 1}, "mean_difference": -0.107, "mean_absolute_difference_as_percent_of_the_mean_size": 24.4, "mean_absolute_difference_in_changes_between_members_as_percent_of_their_mean_size": 50.0}, "rev-vdW-DF2 against r²SCAN+rVV10": {"on_each_member's_sign": {"agree": 3, "disagree": 0}, "on_each_pair's_order": {"agree": 2, "disagree": 0, "too_close_to_tell": 1}, "mean_difference": 0.07, "mean_absolute_difference_as_percent_of_the_mean_size": 16.0, "mean_absolute_difference_in_changes_between_members_as_percent_of_their_mean_size": 25.0}, "RPBE against r²SCAN+rVV10": {"on_each_member's_sign": {"agree": 0, "disagree": 2, "too_close_to_tell": 1}, "on_each_pair's_order": {"agree": 1, "disagree": 0, "too_close_to_tell": 2}, "mean_difference": 0.553, "mean_absolute_difference_as_percent_of_the_mean_size": 126.7, "mean_absolute_difference_in_changes_between_members_as_percent_of_their_mean_size": 200.0}}}, {"quantity": "the reaction energy, in eV", "methods_and_checks": ["Plane-wave PAW DFT on slabs in the DFT code, with no zero-point terms. A learned potential proposed the structures, r²SCAN+rVV10 converged them, and any other method is a single point on those. This sort of step missed our check against measurements. Against 3 measured activation energies of hydrides' and HCl's sticking on Si(001) and Ge(001), with zero-point terms added and the lowest of our mechanisms for each, r²SCAN+rVV10 was off by 0.33 eV on average (98% of their mean size), and too low in each. On the same structures the error was 0.26 eV (77%) in HSE06-D3(BJ), 0.21 eV (62%) in rev-vdW-DF2, 0.19 eV (57%) in RPBE. An apparent activation energy of sticking is only a rough measure of the saddle's energy from the gas. RPBE has no dispersion term, so can put a state that dispersion binds, as it does a large adsorbed molecule, far too high. The methods' agreement is therefore also counted without it."], "members": [{"member": "at the two atoms of one dimer (bare Ge and bare Ge)", "r²SCAN+rVV10": -1.59, "HSE06-D3(BJ)": -1.66, "rev-vdW-DF2": -1.26, "RPBE": -0.89}, {"member": "at the two atoms of one dimer (bare Si and bare Ge)", "r²SCAN+rVV10": -1.91, "HSE06-D3(BJ)": -1.96, "rev-vdW-DF2": -1.6, "RPBE": -1.24}, {"member": "at the two atoms of one dimer (bare Si and bare Si)", "r²SCAN+rVV10": -2.21, "HSE06-D3(BJ)": -2.26, "rev-vdW-DF2": -1.96, "RPBE": -1.61}], "agreement": {"margin": 0.03, "all methods but RPBE": {"on_each_member's_sign": {"agree": 3, "disagree": 0}, "on_each_pair's_order": {"agree": 3, "disagree": 0}}, "all methods": {"on_each_member's_sign": {"agree": 3, "disagree": 0}, "on_each_pair's_order": {"agree": 3, "disagree": 0}}, "HSE06-D3(BJ) against r²SCAN+rVV10": {"on_each_member's_sign": {"agree": 3, "disagree": 0}, "on_each_pair's_order": {"agree": 3, "disagree": 0}, "mean_difference": -0.0567, "mean_absolute_difference_as_percent_of_the_mean_size": 3.0, "mean_absolute_difference_in_changes_between_members_as_percent_of_their_mean_size": 3.2}, "rev-vdW-DF2 against r²SCAN+rVV10": {"on_each_member's_sign": {"agree": 3, "disagree": 0}, "on_each_pair's_order": {"agree": 3, "disagree": 0}, "mean_difference": 0.297, "mean_absolute_difference_as_percent_of_the_mean_size": 15.6, "mean_absolute_difference_in_changes_between_members_as_percent_of_their_mean_size": 12.9}, "RPBE against r²SCAN+rVV10": {"on_each_member's_sign": {"agree": 3, "disagree": 0}, "on_each_pair's_order": {"agree": 3, "disagree": 0}, "mean_difference": 0.657, "mean_absolute_difference_as_percent_of_the_mean_size": 34.5, "mean_absolute_difference_in_changes_between_members_as_percent_of_their_mean_size": 16.1}}}]}